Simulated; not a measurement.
{"formula": "Sm3SbO7", "space_group": "Cmcm", "property": "infrared spectrum", "method": {"name": "r²SCAN, from the harmonic vibrations at Γ and the Born charges", "program": "our DFT code", "known_error": "In our tests of r²SCAN on 200 measured infrared and Raman lines of 41 crystals, half of the frequencies were within 1.6% and nine in ten within 7%, soft ones worst, but no intensity was compared with a measurement; none of those tests used our PAW files with 4f in the core."}, "notes": ["By symmetry, the optical modes are 8Ag + 8B1g + 4B2g + 7B3g, seen in Raman spectra alone; 10B1u + 11B2u + 9B3u, seen in infrared spectra alone; and 6Au, seen in neither.", "Only a few kinds of bond are examined in naming a mode's motion, so it may also stretch others.", "The lines are at their harmonic, transverse frequencies. Stability away from Γ wasn't calculated. Intensities are areas, averaged over directions and for a mole of the formula as it's written. A relative one has the largest as 100, and is null where symmetry forbids the line. Brackets give the direction of the field that is absorbed. Only the main shares of the kinetic energy are given.", "The values leave out spin–orbit coupling.", "The remaining notes are on the crystal's structure and ground state.", "Sm is calculated as trivalent, with its 4f electrons held in the core, so their moment and levels are left out. Its PAW file is pslibrary's, regenerated with an added f projector that was set by agreement with VASP.", "Sm's empty 4f level may really lie below the conduction band, and narrow the gap.", "The gap in r²SCAN is usually too narrow, unless a real 4f level lies inside it.", "The ground state's values with spin–orbit coupling are our DFT code's without it, plus the changes that VASP finds in r²SCAN, since our DFT code can't add it with our PAW files that hold 4f electrons in the core."], "values": {"infrared_active_lines": 30, "strongest_line_cm-1": 267, "its_intensity_km_per_mol": 1219, "total_intensity_km_per_mol": 9135, "highest_polar_longitudinal_frequency_cm-1": 718, "lines": [{"frequency_cm-1": 32, "symmetry": "Au", "relative_intensity": null, "raman_active": false, "kinetic_energy": "Sm 94%"}, {"frequency_cm-1": 32, "symmetry": "B3u (∥ a)", "relative_intensity": 14, "raman_active": false, "kinetic_energy": "Sm 84%"}, {"frequency_cm-1": 91, "symmetry": "Au", "relative_intensity": null, "raman_active": false, "kinetic_energy": "Sm 91%"}, {"frequency_cm-1": 94, "symmetry": "B2u (∥ b)", "relative_intensity": 2, "raman_active": false, "kinetic_energy": "Sm 68%, Sb 21%"}, {"frequency_cm-1": 95, "symmetry": "B1u (∥ c)", "relative_intensity": 1, "raman_active": false, "kinetic_energy": "Sm 92%"}, {"frequency_cm-1": 100, "symmetry": "B1g", "relative_intensity": null, "raman_active": true, "kinetic_energy": "Sm 96%"}, {"frequency_cm-1": 125, "symmetry": "B1g", "relative_intensity": null, "raman_active": true, "kinetic_energy": "Sm 88%"}, {"frequency_cm-1": 126, "symmetry": "B1u (∥ c)", "relative_intensity": 0, "raman_active": false, "kinetic_energy": "Sm 90%"}, {"frequency_cm-1": 131, "symmetry": "B3u (∥ a)", "relative_intensity": 9, "raman_active": false, "kinetic_energy": "Sm 88%"}, {"frequency_cm-1": 134, "symmetry": "Ag", "relative_intensity": null, "raman_active": true, "kinetic_energy": "Sm 98%"}, {"frequency_cm-1": 135, "symmetry": "B2g", "relative_intensity": null, "raman_active": true, "kinetic_energy": "O 59%, Sm 41%"}, {"frequency_cm-1": 150, "symmetry": "B1u (∥ c)", "relative_intensity": 4, "raman_active": false, "kinetic_energy": "Sb 58%, Sm 37%"}, {"frequency_cm-1": 158, "symmetry": "Au", "relative_intensity": null, "raman_active": false, "kinetic_energy": "Sb 56%, O 37%"}, {"frequency_cm-1": 163, "symmetry": "B3u (∥ a)", "relative_intensity": 28, "raman_active": false, "kinetic_energy": "Sm 46%, Sb 29%, O 25%"}, {"frequency_cm-1": 166, "symmetry": "B1u (∥ c)", "relative_intensity": 1, "raman_active": false, "kinetic_energy": "O 49%, Sb 47%"}, {"frequency_cm-1": 175, "symmetry": "B2u (∥ b)", "relative_intensity": 22, "raman_active": false, "kinetic_energy": "Sm 82%, O 16%"}, {"frequency_cm-1": 177, "symmetry": "B1g", "relative_intensity": null, "raman_active": true, "kinetic_energy": "O 89%"}, {"frequency_cm-1": 181, "symmetry": "B3g", "relative_intensity": null, "raman_active": true, "kinetic_energy": "Sm 98%"}, {"frequency_cm-1": 182, "symmetry": "B2g", "relative_intensity": null, "raman_active": true, "kinetic_energy": "Sm 59%, O 41%"}, {"frequency_cm-1": 188, "symmetry": "Ag", "relative_intensity": null, "raman_active": true, "kinetic_energy": "Sm 92%"}, {"frequency_cm-1": 194, "symmetry": "B2u (∥ b)", "relative_intensity": 12, "raman_active": false, "kinetic_energy": "Sm 73%, O 20%"}, {"frequency_cm-1": 223, "symmetry": "B2u (∥ b)", "relative_intensity": 1, "raman_active": false, "kinetic_energy": "Sm 64%, O 19%, Sb 18%"}, {"frequency_cm-1": 242, "symmetry": "B1g", "relative_intensity": null, "raman_active": true, "kinetic_energy": "O 100%"}, {"frequency_cm-1": 244, "symmetry": "B1u (∥ c)", "relative_intensity": 43, "raman_active": false, "kinetic_energy": "O 75%, Sb 24%"}, {"frequency_cm-1": 259, "symmetry": "B2u (∥ b)", "relative_intensity": 3, "raman_active": false, "kinetic_energy": "Sb 83%"}, {"frequency_cm-1": 267, "symmetry": "B1u (∥ c)", "relative_intensity": 100, "raman_active": false, "kinetic_energy": "O 85%"}, {"frequency_cm-1": 285, "symmetry": "B3u (∥ a)", "relative_intensity": 2, "raman_active": false, "kinetic_energy": "O 94%"}, {"frequency_cm-1": 286, "symmetry": "B2u (∥ b)", "relative_intensity": 59, "raman_active": false, "kinetic_energy": "O 64%, Sm 29%"}, {"frequency_cm-1": 294, "symmetry": "Ag", "relative_intensity": null, "raman_active": true, "kinetic_energy": "O 100%"}, {"frequency_cm-1": 302, "symmetry": "B2u (∥ b)", "relative_intensity": 52, "raman_active": false, "kinetic_energy": "O 90%"}, {"frequency_cm-1": 327, "symmetry": "B3g", "relative_intensity": null, "raman_active": true, "kinetic_energy": "O 100%"}, {"frequency_cm-1": 330, "symmetry": "Au", "relative_intensity": null, "raman_active": false, "kinetic_energy": "O 95%"}, {"frequency_cm-1": 338, "symmetry": "B1u (∥ c)", "relative_intensity": 10, "raman_active": false, "kinetic_energy": "O 86%"}, {"frequency_cm-1": 338, "symmetry": "Ag", "relative_intensity": null, "raman_active": true, "kinetic_energy": "O 91%"}, {"frequency_cm-1": 347, "symmetry": "B3u (∥ a)", "relative_intensity": 64, "raman_active": false, "kinetic_energy": "O 77%, Sb 16%"}, {"frequency_cm-1": 353, "symmetry": "Au", "relative_intensity": null, "raman_active": false, "kinetic_energy": "O 64%, Sb 33%"}, {"frequency_cm-1": 356, "symmetry": "B1u (∥ c)", "relative_intensity": 61, "raman_active": false, "kinetic_energy": "O 92%"}, {"frequency_cm-1": 358, "symmetry": "B3g", "relative_intensity": null, "raman_active": true, "kinetic_energy": "O 100%"}, {"frequency_cm-1": 373, "symmetry": "B2g", "relative_intensity": null, "raman_active": true, "kinetic_energy": "O 100%"}, {"frequency_cm-1": 380, "symmetry": "Ag", "relative_intensity": null, "raman_active": true, "kinetic_energy": "O 100%"}, {"frequency_cm-1": 381, "symmetry": "B3g", "relative_intensity": null, "raman_active": true, "kinetic_energy": "O 100%"}, {"frequency_cm-1": 382, "symmetry": "B3u (∥ a)", "relative_intensity": 69, "raman_active": false, "kinetic_energy": "O 84%"}, {"frequency_cm-1": 399, "symmetry": "B1g", "relative_intensity": null, "raman_active": true, "kinetic_energy": "O 97%"}, {"frequency_cm-1": 414, "symmetry": "B2u (∥ b)", "relative_intensity": 36, "raman_active": false, "kinetic_energy": "O 75%, Sb 24%"}, {"frequency_cm-1": 439, "symmetry": "Ag", "relative_intensity": null, "raman_active": true, "kinetic_energy": "O 100%"}, {"frequency_cm-1": 453, "symmetry": "B2u (∥ b)", "relative_intensity": 7, "raman_active": false, "kinetic_energy": "O 96%"}, {"frequency_cm-1": 456, "symmetry": "B3u (∥ a)", "relative_intensity": 16, "raman_active": false, "kinetic_energy": "O 91%"}, {"frequency_cm-1": 458, "symmetry": "B1g", "relative_intensity": null, "raman_active": true, "kinetic_energy": "O 99%"}, {"frequency_cm-1": 464, "symmetry": "B3g", "relative_intensity": null, "raman_active": true, "kinetic_energy": "O 99%"}, {"frequency_cm-1": 496, "symmetry": "B1g", "relative_intensity": null, "raman_active": true, "kinetic_energy": "O 100%"}, {"frequency_cm-1": 501, "symmetry": "B2u (∥ b)", "relative_intensity": 13, "raman_active": false, "kinetic_energy": "O 89%"}, {"frequency_cm-1": 525, "symmetry": "B3u (∥ a)", "relative_intensity": 8, "raman_active": false, "kinetic_energy": "O 98%"}, {"frequency_cm-1": 537, "symmetry": "Ag", "relative_intensity": null, "raman_active": true, "kinetic_energy": "O 100%"}, {"frequency_cm-1": 577, "symmetry": "B1u (∥ c)", "relative_intensity": 21, "raman_active": false, "kinetic_energy": "O 90%", "motion": "stretches Sb–O"}, {"frequency_cm-1": 582, "symmetry": "B2g", "relative_intensity": null, "raman_active": true, "kinetic_energy": "O 100%", "motion": "stretches Sb–O"}, {"frequency_cm-1": 599, "symmetry": "B3g", "relative_intensity": null, "raman_active": true, "kinetic_energy": "O 100%", "motion": "stretches Sb–O"}, {"frequency_cm-1": 620, "symmetry": "B2u (∥ b)", "relative_intensity": 45, "raman_active": false, "kinetic_energy": "O 93%", "motion": "stretches Sb–O"}, {"frequency_cm-1": 629, "symmetry": "Au", "relative_intensity": null, "raman_active": false, "kinetic_energy": "O 93%", "motion": "stretches Sb–O"}, {"frequency_cm-1": 645, "symmetry": "B3u (∥ a)", "relative_intensity": 32, "raman_active": false, "kinetic_energy": "O 95%", "motion": "stretches Sb–O"}, {"frequency_cm-1": 656, "symmetry": "B1g", "relative_intensity": null, "raman_active": true, "kinetic_energy": "O 100%", "motion": "stretches Sb–O"}, {"frequency_cm-1": 694, "symmetry": "B1u (∥ c)", "relative_intensity": 14, "raman_active": false, "kinetic_energy": "O 97%", "motion": "stretches Sb–O"}, {"frequency_cm-1": 702, "symmetry": "Ag", "relative_intensity": null, "raman_active": true, "kinetic_energy": "O 100%", "motion": "stretches Sb–O"}, {"frequency_cm-1": 757, "symmetry": "B3g", "relative_intensity": null, "raman_active": true, "kinetic_energy": "O 99%", "motion": "stretches Sb–O"}]}, "structure": {"cell": {"a": 7.566, "b": 10.726, "c": 7.614}, "sites": [["Sm", "4a", 0, 0, 0], ["Sm", "8g", 0.2338, 0.2667, 0.25], ["Sb", "4b", 0, 0.5, 0], ["O", "4c", 0, 0.1353, 0.25], ["O", "4c", 0, 0.4362, 0.25], ["O", "4c", 0, 0.8703, 0.25], ["O", "16h", 0.1925, 0.3772, 0.5289]], "relaxed_in": "r²SCAN", "starting_structure": "a calculated one from the Materials Project"}, "ground_state": {"method": "r²SCAN", "program": "our DFT code", "energy_above_hull_meV_per_atom": 0, "magnetic_order_without_4f_moments": "none"}, "notes_on_the_results": {"notes": ["The Born charges, as means over directions and each element's atoms, are 3.99 for Sm, 4.86 for Sb and −2.40 for O. A line's dipole needn't follow from the mean Born charges, since their principal values run from −3.06 to −1.71 for O."]}, "run_times": {"this_property": ["Our DFT code, r²SCAN DFPT Γ-point phonons, permittivity and Born charges with their ground state (22 atoms, 36 k-points, 144-point k-mesh for the field's response in a reduced basis): 6.4 min on 16 vCPUs (AMD EPYC)."]}}